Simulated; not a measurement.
{"formula": "Ba7Zr(BO3)6", "space_group": "R-3", "property": "electric field gradients and quadrupole couplings", "method": {"name": "r²SCAN", "program": "dft", "known_error": "In our tests on 74 crystals, 83 quadrupole couplings of various elements lay typically 10% from the measured ones, and within 25% four times in five, though small ones can be far off."}, "notes": ["The gradients are for atoms at rest. Vzz is the tensor's principal value of largest size. A coupling is the size of eQVzz/h, for the isotope's tabulated quadrupole moment Q (Stone, IAEA, INDC(NDS)-0833, 2021). A site's number counts its element's sites in the structure's order.", "The remaining notes are on the crystal's structure and ground state.", "The gap in r²SCAN is typically 20 to 30% too narrow, by our tests."], "caution": "Some of these results are doubtful; see the notes after them.", "values": {"sites": {"Ba1": {"Vzz_1e21_V_per_m2": -5.71, "asymmetry": 0.0, "isotope": "137Ba", "quadrupole_coupling_size_MHz": 32.6, "highest_NQR_line_MHz": 16.3}, "Ba2": {"Vzz_1e21_V_per_m2": -14.4, "asymmetry": 0.6, "isotope": "137Ba", "quadrupole_coupling_size_MHz": 82.3, "highest_NQR_line_MHz": 43.6}, "Zr": {"Vzz_1e21_V_per_m2": 2.63, "asymmetry": 0.0, "isotope": "91Zr", "quadrupole_coupling_size_MHz": 11.2, "highest_NQR_line_MHz": 3.36}, "B": {"Vzz_1e21_V_per_m2": 2.58, "asymmetry": 0.37, "Vzz_axis": "at 90° to its shortest bond (to O)", "isotope": "11B", "quadrupole_coupling_size_MHz": 2.53, "highest_NQR_line_MHz": 1.3}, "O1": {"Vzz_1e21_V_per_m2": -5.99, "asymmetry": 0.42, "isotope": "17O", "quadrupole_coupling_size_MHz": 3.71, "highest_NQR_line_MHz": 1.08}, "O2": {"Vzz_1e21_V_per_m2": 5.26, "asymmetry": 0.98, "isotope": "17O", "quadrupole_coupling_size_MHz": 3.25, "highest_NQR_line_MHz": 0.864}, "O3": {"Vzz_1e21_V_per_m2": -6.39, "asymmetry": 0.59, "isotope": "17O", "quadrupole_coupling_size_MHz": 3.96, "highest_NQR_line_MHz": 1.12}}}, "structure": {"cell": {"a": 13.146, "c": 9.697}, "sites": [["Ba", "3a", 0, 0, 0], ["Ba", "18f", 0.0396, 0.4667, 0.309], ["Zr", "3b", 0, 0, 0.5], ["B", "18f", 0.0583, 0.1952, 0.248], ["O", "18f", -0.0032, 0.7459, 0.7961], ["O", "18f", 0.0382, 0.1495, 0.3839], ["O", "18f", 0.0443, 0.8656, 0.1677]], "relaxed_in": "r²SCAN", "starting_structure": "a guess, made by putting other elements into another crystal's structure, and relaxing or resizing it with learned potentials"}, "ground_state": {"method": "r²SCAN", "program": "dft", "energy_above_hull_meV_per_atom": 0, "magnetic_order": "none"}, "notes_on_the_results": {"notes": ["By Löwdin's projections, B's p orbital along the axis of Vzz holds 0.56 electrons, and the two across it 0.65 each on average. These counts move charge from anions to cations, so they compare only between sites with like neighbours, and to about 0.03 electron. In our tests an imbalance of under 0.2 electron followed the gradient poorly.", "Where the asymmetry is near 1, Vzz's sign and axis say little."]}, "run_times": {"this_property": ["r²SCAN single point with electric field gradients (32 atoms, 100 k-points): 11 s on 16 vCPUs (AMD EPYC).", "r²SCAN single point (32 atoms, 100 k-points): 17 s on 16 vCPUs (AMD EPYC).", "Together these used 7.5 vCPU-minutes."]}}